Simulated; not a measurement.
{"series": "on β-Si₃N₄(0001) with 6.0 NH₂ and 6.0 NH per nm²: first a precursor of Al binds at N–H and loses Me as CH₄; and in this step NH₃ replaces the grafted group's Me with NH₂, releasing CH₄", "what_changes": "the rest of the precursor", "about": "These values are gathered from the members' own records, and the series may have further members that aren't given here. A pair of members is compared in the methods that have both. The methods disagree on it if two put it in opposite orders, each by more than any stated margin, and it's otherwise too close to tell if one is within that margin. Signs are counted likewise. A percentage is null where the mean size is within the margin. Agreement between methods doesn't show that they're right.", "quantities": [{"quantity": "the barrier from the lowest earlier minimum on the surface to the saddle, in eV", "methods_and_checks": [{"for": ["AlMe₂(OiPr) monomer", "AlMe₂Cl monomer"], "about": "Plane-wave PAW DFT on slabs in the DFT code, with no zero-point terms. A learned potential proposed the structures, r²SCAN+rVV10 converged them, and any other method is a single point on those. This sort of step missed our check against measurements. Against 4 measured apparent activation energies, of silanes with silica's OH and of water with Al–CH₃, with zero-point terms added, r²SCAN+rVV10 was off by 0.27 eV on average (31% of their mean size), and too low in 2. On the same structures the error was 0.26 eV (30%) in HSE06-D3(BJ), 0.28 eV (33%) in rev-vdW-DF2, 0.48 eV (56%) in RPBE. Of 5 differences over 0.3 eV between those cases, r²SCAN+rVV10 had the right sign in 3, and was off by 0.45 eV (55%) on average. One reference was measured in supercritical CO₂, and one is our slope through two measured rates. No barrier of a metal precursor, or on a nitride, was checked. As a rough test of energies, one molecule's ligand exchanges in r²SCAN+rVV10 released this share of a whole cycle's measured heat, which includes the film's condensation: 72% for Al₂O₃. RPBE has no dispersion term, so can put a state that dispersion binds, as it does a large adsorbed molecule, far too high. The methods' agreement is therefore also counted without it. A value “on a cluster” is a hybrid's on the slab, corrected to the named method on a cluster that is cut from it, and so isn't independent of that hybrid's."}, {"for": ["AlMe₃ monomer"], "about": "Plane-wave PAW DFT on slabs in the DFT code, with no zero-point terms. A learned potential proposed the structures, r²SCAN+rVV10 converged them, and any other method is a single point on those. This sort of step missed our check against measurements. Against 4 measured apparent activation energies, of silanes with silica's OH and of water with Al–CH₃, with zero-point terms added, r²SCAN+rVV10 was off by 0.27 eV on average (31% of their mean size), and too low in 2. On the same structures the error was 0.26 eV (30%) in HSE06-D3(BJ), 0.28 eV (33%) in rev-vdW-DF2, 0.48 eV (56%) in RPBE. Of 5 differences over 0.3 eV between those cases, r²SCAN+rVV10 had the right sign in 3, and was off by 0.45 eV (55%) on average. One reference was measured in supercritical CO₂, and one is our slope through two measured rates. No barrier of a metal precursor, or on a nitride, was checked. As a rough test of energies, one molecule's ligand exchanges in r²SCAN+rVV10 released this share of a whole cycle's measured heat, which includes the film's condensation: 72% for Al₂O₃. RPBE has no dispersion term, so can put a state that dispersion binds, as it does a large adsorbed molecule, far too high. The methods' agreement is therefore also counted without it."}], "members": [{"member": "AlMe₂(OiPr) monomer", "note": "Its own record lists a doubt.", "r²SCAN+rVV10": 1.13, "CCSD(T) on a cluster": 1.39, "HSE06-D3(BJ)": 1.15, "rev-vdW-DF2": 1.11, "RPBE": 1.22, "ωB97M-V": 1.38}, {"member": "AlMe₂Cl monomer", "r²SCAN+rVV10": 1.41, "CCSD(T) on a cluster": 1.61, "HSE06-D3(BJ)": 1.49, "rev-vdW-DF2": 1.37, "RPBE": 1.39, "ωB97M-V": 1.61}, {"member": "AlMe₃ monomer", "r²SCAN+rVV10": 1.67, "HSE06-D3(BJ)": 1.65, "rev-vdW-DF2": 1.6, "RPBE": 1.76, "ωB97M-V": 1.77}], "agreement": {"margin": 0.03, "all methods but CCSD(T) on a cluster and RPBE": {"on_each_member's_sign": {"agree": 3, "disagree": 0}, "on_each_pair's_order": {"agree": 3, "disagree": 0}}, "all methods": {"on_each_member's_sign": {"agree": 3, "disagree": 0}, "on_each_pair's_order": {"agree": 3, "disagree": 0}}, "HSE06-D3(BJ) against r²SCAN+rVV10": {"on_each_member's_sign": {"agree": 3, "disagree": 0}, "on_each_pair's_order": {"agree": 3, "disagree": 0}, "mean_difference": 0.0267, "mean_absolute_difference_as_percent_of_the_mean_size": 2.9, "mean_absolute_difference_in_changes_between_members_as_percent_of_their_mean_size": 18.5}, "rev-vdW-DF2 against r²SCAN+rVV10": {"on_each_member's_sign": {"agree": 3, "disagree": 0}, "on_each_pair's_order": {"agree": 3, "disagree": 0}, "mean_difference": -0.0433, "mean_absolute_difference_as_percent_of_the_mean_size": 3.1, "mean_absolute_difference_in_changes_between_members_as_percent_of_their_mean_size": 9.3}, "ωB97M-V against r²SCAN+rVV10": {"on_each_member's_sign": {"agree": 3, "disagree": 0}, "on_each_pair's_order": {"agree": 3, "disagree": 0}, "mean_difference": 0.183, "mean_absolute_difference_as_percent_of_the_mean_size": 13.1, "mean_absolute_difference_in_changes_between_members_as_percent_of_their_mean_size": 27.8}, "RPBE against r²SCAN+rVV10": {"on_each_member's_sign": {"agree": 3, "disagree": 0}, "on_each_pair's_order": {"agree": 3, "disagree": 0}, "mean_difference": 0.0533, "mean_absolute_difference_as_percent_of_the_mean_size": 4.8, "mean_absolute_difference_in_changes_between_members_as_percent_of_their_mean_size": 20.4}, "CCSD(T) on a cluster against r²SCAN+rVV10": {"on_each_member's_sign": {"agree": 2, "disagree": 0}, "on_each_pair's_order": {"agree": 1, "disagree": 0}, "mean_difference": 0.23, "mean_absolute_difference_as_percent_of_the_mean_size": 18.1, "mean_absolute_difference_in_changes_between_members_as_percent_of_their_mean_size": 21.4}}}, {"quantity": "the largest rise on the whole way from the reactants to the products, any desorption included, in eV", "methods_and_checks": [{"for": ["AlMe₂(OiPr) monomer", "AlMe₂Cl monomer"], "about": "Plane-wave PAW DFT on slabs in the DFT code, with no zero-point terms. A learned potential proposed the structures, r²SCAN+rVV10 converged them, and any other method is a single point on those. This sort of step missed our check against measurements. Against 4 measured apparent activation energies, of silanes with silica's OH and of water with Al–CH₃, with zero-point terms added, r²SCAN+rVV10 was off by 0.27 eV on average (31% of their mean size), and too low in 2. On the same structures the error was 0.26 eV (30%) in HSE06-D3(BJ), 0.28 eV (33%) in rev-vdW-DF2, 0.48 eV (56%) in RPBE. Of 5 differences over 0.3 eV between those cases, r²SCAN+rVV10 had the right sign in 3, and was off by 0.45 eV (55%) on average. One reference was measured in supercritical CO₂, and one is our slope through two measured rates. No barrier of a metal precursor, or on a nitride, was checked. As a rough test of energies, one molecule's ligand exchanges in r²SCAN+rVV10 released this share of a whole cycle's measured heat, which includes the film's condensation: 72% for Al₂O₃. RPBE has no dispersion term, so can put a state that dispersion binds, as it does a large adsorbed molecule, far too high. The methods' agreement is therefore also counted without it. A value “on a cluster” is a hybrid's on the slab, corrected to the named method on a cluster that is cut from it, and so isn't independent of that hybrid's."}, {"for": ["AlMe₃ monomer"], "about": "Plane-wave PAW DFT on slabs in the DFT code, with no zero-point terms. A learned potential proposed the structures, r²SCAN+rVV10 converged them, and any other method is a single point on those. This sort of step missed our check against measurements. Against 4 measured apparent activation energies, of silanes with silica's OH and of water with Al–CH₃, with zero-point terms added, r²SCAN+rVV10 was off by 0.27 eV on average (31% of their mean size), and too low in 2. On the same structures the error was 0.26 eV (30%) in HSE06-D3(BJ), 0.28 eV (33%) in rev-vdW-DF2, 0.48 eV (56%) in RPBE. Of 5 differences over 0.3 eV between those cases, r²SCAN+rVV10 had the right sign in 3, and was off by 0.45 eV (55%) on average. One reference was measured in supercritical CO₂, and one is our slope through two measured rates. No barrier of a metal precursor, or on a nitride, was checked. As a rough test of energies, one molecule's ligand exchanges in r²SCAN+rVV10 released this share of a whole cycle's measured heat, which includes the film's condensation: 72% for Al₂O₃. RPBE has no dispersion term, so can put a state that dispersion binds, as it does a large adsorbed molecule, far too high. The methods' agreement is therefore also counted without it."}], "members": [{"member": "AlMe₂(OiPr) monomer", "note": "Its own record lists a doubt.", "r²SCAN+rVV10": 1.13, "CCSD(T) on a cluster": 1.39, "HSE06-D3(BJ)": 1.15, "rev-vdW-DF2": 1.11, "RPBE": 1.22, "ωB97M-V": 1.38}, {"member": "AlMe₂Cl monomer", "r²SCAN+rVV10": 1.41, "CCSD(T) on a cluster": 1.61, "HSE06-D3(BJ)": 1.49, "rev-vdW-DF2": 1.37, "RPBE": 1.39, "ωB97M-V": 1.61}, {"member": "AlMe₃ monomer", "r²SCAN+rVV10": 1.67, "HSE06-D3(BJ)": 1.65, "rev-vdW-DF2": 1.6, "RPBE": 1.76, "ωB97M-V": 1.77}], "agreement": {"margin": 0.03, "all methods but CCSD(T) on a cluster and RPBE": {"on_each_member's_sign": {"agree": 3, "disagree": 0}, "on_each_pair's_order": {"agree": 3, "disagree": 0}}, "all methods": {"on_each_member's_sign": {"agree": 3, "disagree": 0}, "on_each_pair's_order": {"agree": 3, "disagree": 0}}, "HSE06-D3(BJ) against r²SCAN+rVV10": {"on_each_member's_sign": {"agree": 3, "disagree": 0}, "on_each_pair's_order": {"agree": 3, "disagree": 0}, "mean_difference": 0.0267, "mean_absolute_difference_as_percent_of_the_mean_size": 2.9, "mean_absolute_difference_in_changes_between_members_as_percent_of_their_mean_size": 18.5}, "rev-vdW-DF2 against r²SCAN+rVV10": {"on_each_member's_sign": {"agree": 3, "disagree": 0}, "on_each_pair's_order": {"agree": 3, "disagree": 0}, "mean_difference": -0.0433, "mean_absolute_difference_as_percent_of_the_mean_size": 3.1, "mean_absolute_difference_in_changes_between_members_as_percent_of_their_mean_size": 9.3}, "ωB97M-V against r²SCAN+rVV10": {"on_each_member's_sign": {"agree": 3, "disagree": 0}, "on_each_pair's_order": {"agree": 3, "disagree": 0}, "mean_difference": 0.183, "mean_absolute_difference_as_percent_of_the_mean_size": 13.1, "mean_absolute_difference_in_changes_between_members_as_percent_of_their_mean_size": 27.8}, "RPBE against r²SCAN+rVV10": {"on_each_member's_sign": {"agree": 3, "disagree": 0}, "on_each_pair's_order": {"agree": 3, "disagree": 0}, "mean_difference": 0.0533, "mean_absolute_difference_as_percent_of_the_mean_size": 4.8, "mean_absolute_difference_in_changes_between_members_as_percent_of_their_mean_size": 20.4}, "CCSD(T) on a cluster against r²SCAN+rVV10": {"on_each_member's_sign": {"agree": 2, "disagree": 0}, "on_each_pair's_order": {"agree": 1, "disagree": 0}, "mean_difference": 0.23, "mean_absolute_difference_as_percent_of_the_mean_size": 18.1, "mean_absolute_difference_in_changes_between_members_as_percent_of_their_mean_size": 21.4}}}, {"quantity": "the saddle's energy from the gas, in eV", "methods_and_checks": [{"for": ["AlMe₂(OiPr) monomer", "AlMe₂Cl monomer"], "about": "Plane-wave PAW DFT on slabs in the DFT code, with no zero-point terms. A learned potential proposed the structures, r²SCAN+rVV10 converged them, and any other method is a single point on those. This sort of step missed our check against measurements. Against 4 measured apparent activation energies, of silanes with silica's OH and of water with Al–CH₃, with zero-point terms added, r²SCAN+rVV10 was off by 0.27 eV on average (31% of their mean size), and too low in 2. On the same structures the error was 0.26 eV (30%) in HSE06-D3(BJ), 0.28 eV (33%) in rev-vdW-DF2, 0.48 eV (56%) in RPBE. Of 5 differences over 0.3 eV between those cases, r²SCAN+rVV10 had the right sign in 3, and was off by 0.45 eV (55%) on average. One reference was measured in supercritical CO₂, and one is our slope through two measured rates. No barrier of a metal precursor, or on a nitride, was checked. As a rough test of energies, one molecule's ligand exchanges in r²SCAN+rVV10 released this share of a whole cycle's measured heat, which includes the film's condensation: 72% for Al₂O₃. RPBE has no dispersion term, so can put a state that dispersion binds, as it does a large adsorbed molecule, far too high. The methods' agreement is therefore also counted without it. A value “on a cluster” is a hybrid's on the slab, corrected to the named method on a cluster that is cut from it, and so isn't independent of that hybrid's."}, {"for": ["AlMe₃ monomer"], "about": "Plane-wave PAW DFT on slabs in the DFT code, with no zero-point terms. A learned potential proposed the structures, r²SCAN+rVV10 converged them, and any other method is a single point on those. This sort of step missed our check against measurements. Against 4 measured apparent activation energies, of silanes with silica's OH and of water with Al–CH₃, with zero-point terms added, r²SCAN+rVV10 was off by 0.27 eV on average (31% of their mean size), and too low in 2. On the same structures the error was 0.26 eV (30%) in HSE06-D3(BJ), 0.28 eV (33%) in rev-vdW-DF2, 0.48 eV (56%) in RPBE. Of 5 differences over 0.3 eV between those cases, r²SCAN+rVV10 had the right sign in 3, and was off by 0.45 eV (55%) on average. One reference was measured in supercritical CO₂, and one is our slope through two measured rates. No barrier of a metal precursor, or on a nitride, was checked. As a rough test of energies, one molecule's ligand exchanges in r²SCAN+rVV10 released this share of a whole cycle's measured heat, which includes the film's condensation: 72% for Al₂O₃. RPBE has no dispersion term, so can put a state that dispersion binds, as it does a large adsorbed molecule, far too high. The methods' agreement is therefore also counted without it."}], "members": [{"member": "AlMe₂(OiPr) monomer", "note": "Its own record lists a doubt.", "r²SCAN+rVV10": 0.76, "CCSD(T) on a cluster": 1.04, "HSE06-D3(BJ)": 0.77, "rev-vdW-DF2": 0.76, "RPBE": 0.76, "ωB97M-V": 1.03}, {"member": "AlMe₂Cl monomer", "r²SCAN+rVV10": 1.02, "CCSD(T) on a cluster": 1.22, "HSE06-D3(BJ)": 1.09, "rev-vdW-DF2": 0.99, "RPBE": 1.25, "ωB97M-V": 1.22}, {"member": "AlMe₃ monomer", "r²SCAN+rVV10": 1.26, "HSE06-D3(BJ)": 1.23, "rev-vdW-DF2": 1.23, "RPBE": 1.7, "ωB97M-V": 1.4}], "agreement": {"margin": 0.03, "all methods but CCSD(T) on a cluster and RPBE": {"on_each_member's_sign": {"agree": 3, "disagree": 0}, "on_each_pair's_order": {"agree": 3, "disagree": 0}}, "all methods": {"on_each_member's_sign": {"agree": 3, "disagree": 0}, "on_each_pair's_order": {"agree": 3, "disagree": 0}}, "HSE06-D3(BJ) against r²SCAN+rVV10": {"on_each_member's_sign": {"agree": 3, "disagree": 0}, "on_each_pair's_order": {"agree": 3, "disagree": 0}, "mean_difference": 0.0167, "mean_absolute_difference_as_percent_of_the_mean_size": 3.6, "mean_absolute_difference_in_changes_between_members_as_percent_of_their_mean_size": 20.0}, "rev-vdW-DF2 against r²SCAN+rVV10": {"on_each_member's_sign": {"agree": 3, "disagree": 0}, "on_each_pair's_order": {"agree": 3, "disagree": 0}, "mean_difference": -0.02, "mean_absolute_difference_as_percent_of_the_mean_size": 2.0, "mean_absolute_difference_in_changes_between_members_as_percent_of_their_mean_size": 6.0}, "ωB97M-V against r²SCAN+rVV10": {"on_each_member's_sign": {"agree": 3, "disagree": 0}, "on_each_pair's_order": {"agree": 3, "disagree": 0}, "mean_difference": 0.203, "mean_absolute_difference_as_percent_of_the_mean_size": 20.1, "mean_absolute_difference_in_changes_between_members_as_percent_of_their_mean_size": 26.0}, "RPBE against r²SCAN+rVV10": {"on_each_member's_sign": {"agree": 3, "disagree": 0}, "on_each_pair's_order": {"agree": 3, "disagree": 0}, "mean_difference": 0.223, "mean_absolute_difference_as_percent_of_the_mean_size": 22.0, "mean_absolute_difference_in_changes_between_members_as_percent_of_their_mean_size": 88.0}, "CCSD(T) on a cluster against r²SCAN+rVV10": {"on_each_member's_sign": {"agree": 2, "disagree": 0}, "on_each_pair's_order": {"agree": 1, "disagree": 0}, "mean_difference": 0.24, "mean_absolute_difference_as_percent_of_the_mean_size": 27.0, "mean_absolute_difference_in_changes_between_members_as_percent_of_their_mean_size": 30.8}}}, {"quantity": "the adsorption energy, in eV", "methods_and_checks": [{"for": ["AlMe₂(OiPr) monomer", "AlMe₂Cl monomer"], "about": "Plane-wave PAW DFT on slabs in the DFT code, with no zero-point terms. A learned potential proposed the structures, r²SCAN+rVV10 converged them, and any other method is a single point on those. This sort of step missed our check against measurements. Against 4 measured apparent activation energies, of silanes with silica's OH and of water with Al–CH₃, with zero-point terms added, r²SCAN+rVV10 was off by 0.27 eV on average (31% of their mean size), and too low in 2. On the same structures the error was 0.26 eV (30%) in HSE06-D3(BJ), 0.28 eV (33%) in rev-vdW-DF2, 0.48 eV (56%) in RPBE. Of 5 differences over 0.3 eV between those cases, r²SCAN+rVV10 had the right sign in 3, and was off by 0.45 eV (55%) on average. One reference was measured in supercritical CO₂, and one is our slope through two measured rates. No barrier of a metal precursor, or on a nitride, was checked. As a rough test of energies, one molecule's ligand exchanges in r²SCAN+rVV10 released this share of a whole cycle's measured heat, which includes the film's condensation: 72% for Al₂O₃. RPBE has no dispersion term, so can put a state that dispersion binds, as it does a large adsorbed molecule, far too high. The methods' agreement is therefore also counted without it. A value “on a cluster” is a hybrid's on the slab, corrected to the named method on a cluster that is cut from it, and so isn't independent of that hybrid's."}, {"for": ["AlMe₃ monomer"], "about": "Plane-wave PAW DFT on slabs in the DFT code, with no zero-point terms. A learned potential proposed the structures, r²SCAN+rVV10 converged them, and any other method is a single point on those. This sort of step missed our check against measurements. Against 4 measured apparent activation energies, of silanes with silica's OH and of water with Al–CH₃, with zero-point terms added, r²SCAN+rVV10 was off by 0.27 eV on average (31% of their mean size), and too low in 2. On the same structures the error was 0.26 eV (30%) in HSE06-D3(BJ), 0.28 eV (33%) in rev-vdW-DF2, 0.48 eV (56%) in RPBE. Of 5 differences over 0.3 eV between those cases, r²SCAN+rVV10 had the right sign in 3, and was off by 0.45 eV (55%) on average. One reference was measured in supercritical CO₂, and one is our slope through two measured rates. No barrier of a metal precursor, or on a nitride, was checked. As a rough test of energies, one molecule's ligand exchanges in r²SCAN+rVV10 released this share of a whole cycle's measured heat, which includes the film's condensation: 72% for Al₂O₃. RPBE has no dispersion term, so can put a state that dispersion binds, as it does a large adsorbed molecule, far too high. The methods' agreement is therefore also counted without it."}], "members": [{"member": "AlMe₂(OiPr) monomer", "note": "Its own record lists a doubt.", "r²SCAN+rVV10": -0.37, "CCSD(T) on a cluster": -0.35, "HSE06-D3(BJ)": -0.37, "rev-vdW-DF2": -0.35, "RPBE": -0.06, "ωB97M-V": -0.35}, {"member": "AlMe₂Cl monomer", "r²SCAN+rVV10": -0.39, "CCSD(T) on a cluster": -0.39, "HSE06-D3(BJ)": -0.39, "rev-vdW-DF2": -0.37, "RPBE": -0.14, "ωB97M-V": -0.39}, {"member": "AlMe₃ monomer", "note": "In its adsorbed state a bond of the surface's own has already changed.", "r²SCAN+rVV10": -0.41, "HSE06-D3(BJ)": -0.42, "rev-vdW-DF2": -0.37, "RPBE": -0.05, "ωB97M-V": -0.38}], "agreement": {"margin": 0.03, "all methods but CCSD(T) on a cluster and RPBE": {"on_each_member's_sign": {"agree": 3, "disagree": 0}, "on_each_pair's_order": {"agree": 0, "disagree": 0, "too_close_to_tell": 3}}, "all methods": {"on_each_member's_sign": {"agree": 3, "disagree": 0}, "on_each_pair's_order": {"agree": 0, "disagree": 0, "too_close_to_tell": 3}}, "HSE06-D3(BJ) against r²SCAN+rVV10": {"on_each_member's_sign": {"agree": 3, "disagree": 0}, "on_each_pair's_order": {"agree": 1, "disagree": 0, "too_close_to_tell": 2}, "mean_difference": -0.00333, "mean_absolute_difference_as_percent_of_the_mean_size": 0.9, "mean_absolute_difference_in_changes_between_members_as_percent_of_their_mean_size": null}, "rev-vdW-DF2 against r²SCAN+rVV10": {"on_each_member's_sign": {"agree": 3, "disagree": 0}, "on_each_pair's_order": {"agree": 0, "disagree": 0, "too_close_to_tell": 3}, "mean_difference": 0.0267, "mean_absolute_difference_as_percent_of_the_mean_size": 6.8, "mean_absolute_difference_in_changes_between_members_as_percent_of_their_mean_size": null}, "ωB97M-V against r²SCAN+rVV10": {"on_each_member's_sign": {"agree": 3, "disagree": 0}, "on_each_pair's_order": {"agree": 0, "disagree": 0, "too_close_to_tell": 3}, "mean_difference": 0.0167, "mean_absolute_difference_as_percent_of_the_mean_size": 4.3, "mean_absolute_difference_in_changes_between_members_as_percent_of_their_mean_size": null}, "RPBE against r²SCAN+rVV10": {"on_each_member's_sign": {"agree": 3, "disagree": 0}, "on_each_pair's_order": {"agree": 0, "disagree": 0, "too_close_to_tell": 3}, "mean_difference": 0.307, "mean_absolute_difference_as_percent_of_the_mean_size": 78.6, "mean_absolute_difference_in_changes_between_members_as_percent_of_their_mean_size": null}, "CCSD(T) on a cluster against r²SCAN+rVV10": {"on_each_member's_sign": {"agree": 2, "disagree": 0}, "on_each_pair's_order": {"agree": 0, "disagree": 0, "too_close_to_tell": 1}, "mean_difference": 0.01, "mean_absolute_difference_as_percent_of_the_mean_size": 2.6, "mean_absolute_difference_in_changes_between_members_as_percent_of_their_mean_size": null}}}, {"quantity": "the reaction energy, in eV", "methods_and_checks": [{"for": ["AlMe₂(OiPr) monomer", "AlMe₂Cl monomer"], "about": "Plane-wave PAW DFT on slabs in the DFT code, with no zero-point terms. A learned potential proposed the structures, r²SCAN+rVV10 converged them, and any other method is a single point on those. This sort of step missed our check against measurements. Against 4 measured apparent activation energies, of silanes with silica's OH and of water with Al–CH₃, with zero-point terms added, r²SCAN+rVV10 was off by 0.27 eV on average (31% of their mean size), and too low in 2. On the same structures the error was 0.26 eV (30%) in HSE06-D3(BJ), 0.28 eV (33%) in rev-vdW-DF2, 0.48 eV (56%) in RPBE. Of 5 differences over 0.3 eV between those cases, r²SCAN+rVV10 had the right sign in 3, and was off by 0.45 eV (55%) on average. One reference was measured in supercritical CO₂, and one is our slope through two measured rates. No barrier of a metal precursor, or on a nitride, was checked. As a rough test of energies, one molecule's ligand exchanges in r²SCAN+rVV10 released this share of a whole cycle's measured heat, which includes the film's condensation: 72% for Al₂O₃. RPBE has no dispersion term, so can put a state that dispersion binds, as it does a large adsorbed molecule, far too high. The methods' agreement is therefore also counted without it. A value “on a cluster” is a hybrid's on the slab, corrected to the named method on a cluster that is cut from it, and so isn't independent of that hybrid's."}, {"for": ["AlMe₃ monomer"], "about": "Plane-wave PAW DFT on slabs in the DFT code, with no zero-point terms. A learned potential proposed the structures, r²SCAN+rVV10 converged them, and any other method is a single point on those. This sort of step missed our check against measurements. Against 4 measured apparent activation energies, of silanes with silica's OH and of water with Al–CH₃, with zero-point terms added, r²SCAN+rVV10 was off by 0.27 eV on average (31% of their mean size), and too low in 2. On the same structures the error was 0.26 eV (30%) in HSE06-D3(BJ), 0.28 eV (33%) in rev-vdW-DF2, 0.48 eV (56%) in RPBE. Of 5 differences over 0.3 eV between those cases, r²SCAN+rVV10 had the right sign in 3, and was off by 0.45 eV (55%) on average. One reference was measured in supercritical CO₂, and one is our slope through two measured rates. No barrier of a metal precursor, or on a nitride, was checked. As a rough test of energies, one molecule's ligand exchanges in r²SCAN+rVV10 released this share of a whole cycle's measured heat, which includes the film's condensation: 72% for Al₂O₃. RPBE has no dispersion term, so can put a state that dispersion binds, as it does a large adsorbed molecule, far too high. The methods' agreement is therefore also counted without it."}], "members": [{"member": "AlMe₂(OiPr) monomer", "note": "Its own record lists a doubt.", "r²SCAN+rVV10": -0.9, "CCSD(T) on a cluster": -0.89, "HSE06-D3(BJ)": -0.83, "rev-vdW-DF2": -0.86, "RPBE": -0.86, "ωB97M-V": -0.86}, {"member": "AlMe₂Cl monomer", "r²SCAN+rVV10": -1.13, "HSE06-D3(BJ)": -1.06, "rev-vdW-DF2": -1.08, "RPBE": -1.05, "ωB97M-V": -1.07}, {"member": "AlMe₃ monomer", "r²SCAN+rVV10": -1.29, "HSE06-D3(BJ)": -1.21, "rev-vdW-DF2": -1.23, "RPBE": -1.21, "ωB97M-V": -1.21}], "agreement": {"margin": 0.03, "all methods but CCSD(T) on a cluster and RPBE": {"on_each_member's_sign": {"agree": 3, "disagree": 0}, "on_each_pair's_order": {"agree": 3, "disagree": 0}}, "all methods": {"on_each_member's_sign": {"agree": 3, "disagree": 0}, "on_each_pair's_order": {"agree": 3, "disagree": 0}}, "HSE06-D3(BJ) against r²SCAN+rVV10": {"on_each_member's_sign": {"agree": 3, "disagree": 0}, "on_each_pair's_order": {"agree": 3, "disagree": 0}, "mean_difference": 0.0733, "mean_absolute_difference_as_percent_of_the_mean_size": 6.6, "mean_absolute_difference_in_changes_between_members_as_percent_of_their_mean_size": 2.6}, "rev-vdW-DF2 against r²SCAN+rVV10": {"on_each_member's_sign": {"agree": 3, "disagree": 0}, "on_each_pair's_order": {"agree": 3, "disagree": 0}, "mean_difference": 0.05, "mean_absolute_difference_as_percent_of_the_mean_size": 4.5, "mean_absolute_difference_in_changes_between_members_as_percent_of_their_mean_size": 5.1}, "ωB97M-V against r²SCAN+rVV10": {"on_each_member's_sign": {"agree": 3, "disagree": 0}, "on_each_pair's_order": {"agree": 3, "disagree": 0}, "mean_difference": 0.06, "mean_absolute_difference_as_percent_of_the_mean_size": 5.4, "mean_absolute_difference_in_changes_between_members_as_percent_of_their_mean_size": 10.3}, "RPBE against r²SCAN+rVV10": {"on_each_member's_sign": {"agree": 3, "disagree": 0}, "on_each_pair's_order": {"agree": 3, "disagree": 0}, "mean_difference": 0.0667, "mean_absolute_difference_as_percent_of_the_mean_size": 6.0, "mean_absolute_difference_in_changes_between_members_as_percent_of_their_mean_size": 10.3}}}]}